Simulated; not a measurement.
{"formula": "Ti5S8", "space_group": "Pm", "property": "band gap", "method": {"name": "HSE06, without phonons or spin–orbit coupling", "program": "dft", "known_error": "In our tests HSE06 left no gap in two magnets that are measured to have one of about 1 eV or more."}, "notes": ["The calculation keeps the crystal's symmetry, so it could miss a gap that needs orbitals or charges to order, or atoms to pair.", "The remaining notes are on the crystal's structure and ground state.", "Without a U, r²SCAN+rVV10 can turn an insulating sulfide or selenide with moments into a metal, as r²SCAN did GaV₄S₈ in our tests, though most such metals had no gap in HSE06 either."], "caution": "Some of these results are doubtful; see the notes after them.", "values": {"band_gap_eV": 0.0, "sizes_of_the_largest_moments_within_atomic_spheres_μB": {"Ti": 0.86}}, "structure": {"cell": {"a": 5.927, "b": 3.416, "c": 34.796, "beta": 90.09}, "sites": [["Ti", "1a", 0, 0, 0], ["Ti", "1a", 0.026, 0, 0.4977], ["Ti", "1a", 0.0254, 0, 0.5868], ["Ti", "1a", 0.3386, 0, 0.1638], ["Ti", "1a", 0.3443, 0, 0.8309], ["Ti", "1a", 0.3437, 0, 0.9198], ["Ti", "1a", 0.6826, 0, 0.6668], ["Ti", "1a", 0.6853, 0, 0.333], ["Ti", "1a", 0.6832, 0, 0.2439], ["Ti", "1b", 0.1827, 0.5, 0.6642], ["Ti", "1b", 0.1998, 0.5, 0.3323], ["Ti", "1b", 0.5009, 0.5, 0.9975], ["Ti", "1b", 0.5402, 0.5, 0.4985], ["Ti", "1b", 0.8389, 0.5, 0.1664], ["Ti", "1b", 0.8588, 0.5, 0.8315], ["S", "1a", 0.0204, 0, 0.7048], ["S", "1a", 0.0267, 0, 0.371], ["S", "1a", 0.0195, 0, 0.2074], ["S", "1a", 0.0188, 0, 0.874], ["S", "1a", 0.3383, 0, 0.038], ["S", "1a", 0.3663, 0, 0.4596], ["S", "1a", 0.3593, 0, 0.2898], ["S", "1a", 0.3626, 0, 0.6232], ["S", "1a", 0.6759, 0, 0.1258], ["S", "1a", 0.6848, 0, 0.7928], ["S", "1a", 0.6805, 0, 0.9564], ["S", "1a", 0.7006, 0, 0.5409], ["S", "1b", 0.1597, 0.5, 0.9565], ["S", "1b", 0.1723, 0.5, 0.1245], ["S", "1b", 0.1836, 0.5, 0.7907], ["S", "1b", 0.1987, 0.5, 0.5417], ["S", "1b", 0.4983, 0.5, 0.2073], ["S", "1b", 0.5168, 0.5, 0.7062], ["S", "1b", 0.5173, 0.5, 0.8748], ["S", "1b", 0.5252, 0.5, 0.3731], ["S", "1b", 0.8412, 0.5, 0.6233], ["S", "1b", 0.835, 0.5, 0.0393], ["S", "1b", 0.865, 0.5, 0.4575], ["S", "1b", 0.8574, 0.5, 0.289]], "relaxed_in": "r²SCAN+rVV10", "starting_structure": "a calculated one from the Materials Project"}, "ground_state": {"method": "r²SCAN+rVV10", "program": "dft", "energy_above_hull_meV_per_atom": 41, "band_gap_eV": 0.0, "magnetic_order": "antiferromagnetic"}, "notes_on_the_results": {"notes": ["HSE06's run for the gap ends with other moments than the ground state's: the moment on one Ti goes from 0.04 to 0.48 μB.", "The remaining notes are on the crystal's structure and ground state.", "Another structure of this formula, one from the Materials Project in space group C2/m, lies 38 meV per atom below the crystal.", "Only some starts reach its moments, and DFT often gives such a metal moments that the real one lacks, so this one's may not be real."]}, "run_times": {"this_property": ["HSE06 single point with band energies, 2 runs (78 atoms, 9 k-points, bands at 3 k-points, spin-polarised): 21 to 25 min each on 32 vCPUs (Intel Xeon).", "PBEsol+U single point, 5 runs (78 atoms, 9 k-points, spin-polarised): 2.9 to 12 min each on 16 vCPUs, summing to 30 min.", "PBEsol+U search for the lowest filling of the orbitals (78 atoms, 9 k-points, spin-polarised, light settings): 25 min on 16 vCPUs (Intel Xeon).", "PBEsol+U single point (78 atoms, 9 k-points, spin-polarised): 1.7 min on 16 vCPUs (Intel Xeon).", "Together these used 40 vCPU-hours."]}}